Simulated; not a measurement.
{"formula": "ScTaPt2", "space_group": "Amm2", "property": "Bader charges", "method": {"name": "r²SCAN, with Bader's analysis of the density", "program": "our DFT code", "known_error": "In our tests on over 100 crystals, our DFT code's and VASP's mean charges of an element differed by 0.01 e in the median, and by about 0.3 e at most, in perchlorates, where our DFT code's match a calculation with all the electrons."}, "notes": ["A Bader charge is not an oxidation state: in a salt it's usually smaller, and in an alloy it also counts how the atoms share the space.", "Our own script averages the atoms' charges, and gives any maximum of the density on a bond between two like atoms of a non-metal or metalloid to those atoms.", "Electrons between the atoms, as in an electride, count as an atom's unless the density has a maximum there.", "The values leave out spin–orbit coupling."], "values": {"mean_charges_e": {"Sc": 1.63, "Ta": 1.38, "Pt": -1.5}, "mean_basin_volumes_Å3": {"Sc": 9.9, "Ta": 14.2, "Pt": 22.3}}, "structure": {"cell": {"a": 4.545, "b": 2.936, "c": 10.293}, "sites": [["Sc", "2a", 0, 0, 0], ["Ta", "2b", 0.5, 0, 0.2941], ["Pt", "2a", 0, 0, 0.7359], ["Pt", "2b", 0.5, 0, 0.5537]], "relaxed_in": "r²SCAN", "starting_structure": "a calculated one from the Alexandria database"}, "ground_state": {"method": "r²SCAN", "program": "our DFT code", "energy_above_hull_meV_per_atom": 64, "magnetic_order": "none"}, "notes_on_the_results": {"notes": ["The remaining notes are on the crystal's structure and ground state.", "The crystal's relaxation began in space group Pm with 4 atoms in the primitive cell, and ended within 0.03 Å of the higher symmetry of space group Amm2."]}, "run_times": {"this_property": ["Our DFT code, r²SCAN single point with Bader charges (4 atoms, 3,072 k-points): 16 s on 16 vCPUs (AMD EPYC)."]}}